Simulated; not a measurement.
{"material": "amorphous SiO₂/largely crystalline HfO₂ with an oxide layer of 50% Gd and 50% Sm, at 3.6×10¹⁴ cations/cm²", "family": "thinner and thicker dipole layers between amorphous silica and largely crystalline hafnia", "design": {"dopant": "Sm", "codopant": "Gd", "share": 50, "cations": 4}, "added_cations_1e14_per_cm2": {"Gd": 1.81, "Sm": 1.81}, "method": "Learned potentials made this structure. NEP89 quenched the two films, and PET-MAD relaxed them, and then, with every mass set to 25 u, melted the middle of the stack at 5000 K, held it at 3200 K for 4.5 ps, cooled it to 1400 K in 9 ps and then to 100 K, and relaxed it. r²SCAN in VASP at 420 eV (PAW, Γ point, dipole correction) then relaxed it for up to 12 steps, towards 0.12 eV/Å. Atoms tagged 0 stayed where the potentials put them, and those tagged 2 moved as one body. A threshold shift is the vacuum step of a blank, which is the same stack with a layer of HfO₂, less this stack's. The learned potential is poor for open 4f shells, so it melted Y in place of Gd, and only the DFT relaxation tells the two apart. There Gd is trivalent, with its 4f electrons held in the core, so their levels are left out of the gap. The learned potential is poor for open 4f shells, so it melted Y in place of Sm, and only the DFT relaxation tells the two apart. There Sm is trivalent, with its 4f electrons held in the core, so their levels are left out of the gap. Our DFT code has no PAW file of Eu, Gd or Yb with 4f in the core, so VASP calculated these cells. The undoped ones are our DFT code's. The blank's layer has as many cations as this one. What HSE06 adds to the blank is taken from a blank with eight. No cell was tested for whether bonds still join the silica to the hafnia.", "check_against_measurements": "At this dose the method failed its check. With La, Al and Y, mean shifts from the blank were 0.165 V off, where predicting no shift gives 0.166, though the three came out in the measured order. From the stack with no layer, which wasn't the check's zero, they were 0.05 V off. The measured values were interpolated or scaled from other doses, and the other elements and quantities are unchecked at this one. Measured with Gd alone, in other stacks: about −0.35 V from a cap of unknown dose, though +0.11 V without the gate's silicon overlayer (Caraveo-Frescas et al., Applied Physics Letters, 2012). No measured shift was compared for Sm.", "limits": "There is no silicon channel, gate metal or fixed charge, and the layer was put at the interface by hand. The potentials have no explicit long-range electrostatics. PET-MAD's energies favour large dipoles more than r²SCAN's do, so it probably exaggerates differences between layers. The slab's free faces can set its gap. The melt's height is fixed by an assumed volume for each oxide, which the added thickness mostly repeats.", "note": "This is one small glass. Its step scatters from glass to glass by 0.6 to 1.2 V, depending on the layer, so only the mean of many is a prediction. A state's shares are of its weight inside VASP's PAW spheres, and another division would give other shares.", "caution": "Some of these results are doubtful; see the notes after them.", "zero_of_the_shifts": "The blank only adds HfO₂ to HfO₂, which should shift nothing, yet its vacuum step lies 0.21 ± 0.05 V from that of the stack with no layer, for an unknown cause. So the zero of these shifts is unsure by about that much, and those from the blank were mostly more negative than the measured ones.", "threshold_shift_of_all_cells_V": {"mean": -0.301, "standard_error": 0.076, "cells": 128, "mean_from_the_stack_with_no_layer": -0.088}, "r2SCAN": {"vacuum_step_hafnia_less_silica_eV": -2.702, "slab_gap_eV": 3.536, "highest_filled_state_shares": {"Si": 0.0, "O": 0.98, "Hf": 0.01, "Gd": 0.0, "Sm": 0.01}, "lowest_empty_state_shares": {"Si": 0.0, "O": 0.16, "Hf": 0.84, "Gd": 0.0, "Sm": 0.0}, "threshold_shift_V": 0.729, "largest_force_left_eV_per_angstrom": 0.101, "dopants": {"Gd": {"effective_coordination_number": 5.16, "oxygen_bond_angstrom": 2.284, "share_of_its_oxygens_on_Si": 0.36, "share_of_its_oxygens_on_Hf": 0.64}, "Sm": {"effective_coordination_number": 4.86, "oxygen_bond_angstrom": 2.361, "share_of_its_oxygens_on_Si": 0.67, "share_of_its_oxygens_on_Hf": 0.33}}, "Si_O_Si_bridges": 41, "oxygens_on_one_Si": 14, "O_O_bonds": 0}, "structure_from_the_learned_potentials": {"cell_angstrom": [10.5, 10.5, 28.0], "elements": "Si O O O O O Si Si Si O O Si O O O O Si O Si O O Si Si O O O Si O O Si O O Si Si O Si O Si O O Si Si Si O O O O O Si O O O O O O O O O Si O O O Si O Si O Si O O O Si O Hf Hf Hf O O O O O O O O O O O O Hf Hf Hf O O Hf Hf Hf O Hf Hf O Hf Hf O O O O O Hf O O O Hf Hf O Hf O O O Hf O Hf O O O O O O O O Hf O O O O O O Hf Hf Hf O Hf O O O O O Gd O Sm O Sm O O O Gd", "tags": "1110001011101001010110000001010001111000110010010101001010110110100101012222112221122111111211222121212111221111211122122111122222122121222111221111111111", "positions_angstrom": [[9.64, 6.599, 10.84], [9.104, 5.405, 9.867], [5.514, 9.136, 10.246], [1.648, 9.165, 5.646], [3.771, 7.743, 5.268], [7.476, 1.032, 5.909], [2.683, 4.177, 13.294], [8.667, 5.42, 8.322], [6.842, 4.088, 16.643], [0.33, 3.357, 11.324], [5.552, 3.369, 11.413], [5.131, 8.196, 6.055], [1.283, 3.481, 13.732], [7.151, 5.95, 8.202], [3.136, 3.356, 7.211], [8.706, 6.739, 12.084], [9.757, 3.975, 6.3], [7.141, 0.427, 16.273], [4.71, 3.02, 7.183], [3.652, 1.642, 10.914], [1.733, 4.422, 9.314], [0.182, 9.459, 6.262], [2.316, 7.725, 5.964], [6.136, 0.165, 7.931], [9.752, 8.157, 5.924], [8.655, 4.036, 7.488], [6.038, 0.501, 6.371], [3.274, 9.385, 11.796], [9.465, 2.635, 5.494], [1.31, 4.565, 10.85], [4.958, 1.707, 6.245], [1.26, 6.576, 5.545], [10.224, 6.617, 6.109], [4.333, 8.396, 11.111], [3.297, 0.411, 14.974], [5.03, 2.233, 10.319], [9.106, 3.606, 13.362], [5.891, 5.716, 7.213], [1.317, 1.88, 8.513], [0.708, 3.971, 7.017], [6.413, 10.267, 9.499], [5.427, 3.376, 13.032], [0.189, 0.71, 8.671], [9.818, 6.382, 7.681], [9.038, 9.802, 12.057], [0.458, 9.828, 7.838], [9.933, 0.17, 5.546], [6.228, 1.122, 10.342], [9.016, 1.282, 6.262], [2.664, 4.497, 11.702], [6.062, 6.858, 6.039], [10.385, 0.223, 10.161], [9.345, 1.273, 7.883], [4.539, 5.926, 8.105], [3.547, 7.539, 9.943], [2.402, 7.455, 7.574], [9.883, 8.07, 10.182], [9.585, 5.311, 5.371], [10.451, 2.961, 12.885], [6.128, 2.145, 13.802], [4.741, 8.423, 7.626], [4.791, 7.392, 12.292], [10.034, 10.267, 13.259], [5.104, 2.772, 8.727], [9.274, 9.545, 10.488], [5.697, 9.625, 5.548], [1.774, 3.389, 8.082], [0.67, 6.045, 11.288], [5.662, 4.224, 6.613], [2.979, 5.592, 13.976], [3.788, 7.325, 8.381], [7.951, 9.747, 9.606], [4.518, 4.622, 22.292], [8.018, 9.874, 22.31], [6.267, 1.957, 21.196], [8.018, 0.842, 20.918], [5.49, 3.237, 16.317], [7.841, 5.147, 15.962], [6.269, 8.58, 22.68], [4.519, 3.369, 20.708], [8.021, 8.623, 20.725], [4.268, 8.686, 17.471], [7.961, 2.905, 17.097], [6.265, 5.769, 22.725], [6.264, 0.523, 22.732], [6.256, 7.214, 19.062], [9.256, 10.074, 18.401], [0.558, 9.168, 18.593], [4.565, 6.642, 18.038], [7.806, 8.458, 18.621], [3.556, 4.699, 18.317], [4.518, 0.841, 20.91], [7.45, 9.11, 15.07], [4.3, 10.362, 18.803], [4.517, 9.876, 22.307], [1.017, 0.843, 20.911], [1.017, 4.623, 22.298], [1.618, 5.296, 18.674], [4.52, 8.621, 20.724], [7.802, 1.001, 18.064], [8.016, 4.621, 22.296], [8.094, 8.073, 16.715], [2.768, 0.526, 22.728], [6.334, 2.079, 19.119], [6.816, 7.352, 14.321], [10.136, 6.553, 14.509], [2.769, 7.212, 21.205], [9.764, 3.33, 22.671], [0.935, 9.449, 13.308], [2.646, 7.01, 19.085], [4.656, 2.995, 18.329], [4.869, 6.706, 14.176], [9.771, 8.582, 22.681], [8.466, 3.904, 18.816], [9.765, 7.563, 19.007], [6.479, 4.618, 18.195], [8.018, 6.097, 20.912], [9.767, 1.96, 21.2], [9.12, 10.018, 14.542], [9.769, 7.213, 21.206], [2.769, 5.77, 22.725], [6.499, 9.997, 18.769], [0.903, 8.646, 16.715], [9.359, 2.135, 19.066], [3.218, 1.86, 19.136], [2.769, 3.33, 22.663], [1.013, 3.37, 20.714], [9.769, 0.525, 22.732], [2.768, 1.959, 21.194], [8.017, 3.37, 20.71], [5.688, 9.805, 14.526], [9.767, 5.77, 22.726], [1.019, 6.094, 20.912], [3.149, 7.984, 14.779], [1.018, 8.62, 20.724], [2.808, 9.31, 16.14], [1.018, 9.876, 22.306], [6.268, 7.212, 21.204], [6.266, 3.328, 22.665], [5.351, 1.066, 15.296], [4.623, 1.051, 17.277], [10.022, 4.977, 18.508], [4.519, 6.095, 20.907], [2.768, 8.582, 22.678], [5.829, 4.861, 13.595], [8.14, 5.537, 13.716], [4.931, 6.287, 16.226], [1.387, 7.262, 13.529], [1.377, 5.852, 16.928], [2.673, 0.641, 12.65], [2.35, 10.022, 18.392], [0.129, 1.31, 13.001], [3.838, 3.053, 13.505], [9.853, 6.516, 16.581]]}, "structure_after_r2SCAN": {"cell_angstrom": [10.5, 10.5, 28.0], "elements": "Si O O O O O Si Si Si O O Si O O O O Si O Si O O Si Si O O O Si O O Si O O Si Si O Si O Si O O Si Si Si O O O O O Si O O O O O O O O O Si O O O Si O Si O Si O O O Si O Hf Hf Hf O O O O O O O O O O O O Hf Hf Hf O O Hf Hf Hf O Hf Hf O Hf Hf O O O O O Hf O O O Hf Hf O Hf O O O Hf O Hf O O O O O O O O Hf O O O O O O Hf Hf Hf O Hf O O O O O Gd O Sm O Sm O O O Gd", "tags": "1110001011101001010110000001010001111000110010010101001010110110100101012222112221122111111211222121212111221111211122122111122222122121222111221111111111", "positions_angstrom": [[9.711, 6.673, 10.735], [9.14, 5.422, 9.855], [5.532, 9.207, 10.253], [1.648, 9.165, 5.646], [3.771, 7.743, 5.268], [7.476, 1.032, 5.909], [2.939, 4.307, 13.341], [8.667, 5.42, 8.322], [7.215, 4.462, 16.607], [0.501, 3.483, 11.404], [5.744, 3.497, 11.317], [5.131, 8.196, 6.055], [1.614, 3.441, 13.749], [7.151, 5.95, 8.202], [3.136, 3.356, 7.211], [8.751, 6.871, 11.952], [9.757, 3.975, 6.3], [7.49, 0.753, 16.189], [4.71, 3.02, 7.183], [3.779, 1.768, 10.95], [1.849, 4.406, 9.333], [0.182, 9.459, 6.262], [2.316, 7.725, 5.964], [6.136, 0.165, 7.931], [9.752, 8.157, 5.924], [8.655, 4.036, 7.488], [6.038, 0.501, 6.371], [3.283, 9.35, 11.827], [9.465, 2.635, 5.494], [1.439, 4.682, 10.852], [4.958, 1.707, 6.245], [1.26, 6.576, 5.545], [10.224, 6.617, 6.109], [4.386, 8.427, 11.092], [3.618, 0.618, 15.032], [5.151, 2.318, 10.309], [9.415, 3.766, 13.54], [5.891, 5.716, 7.213], [1.317, 1.88, 8.513], [0.708, 3.971, 7.017], [6.455, 10.314, 9.495], [5.718, 3.562, 12.938], [0.189, 0.71, 8.671], [9.818, 6.382, 7.681], [9.185, 9.815, 12.094], [0.458, 9.828, 7.838], [9.933, 0.17, 5.546], [6.314, 1.175, 10.342], [9.016, 1.282, 6.262], [2.749, 4.797, 11.793], [6.062, 6.858, 6.039], [10.41, 0.271, 10.173], [9.345, 1.273, 7.883], [4.539, 5.926, 8.105], [3.575, 7.561, 9.95], [2.402, 7.455, 7.574], [9.958, 8.144, 10.089], [9.585, 5.311, 5.371], [10.686, 3.063, 12.962], [6.459, 2.36, 13.706], [4.741, 8.423, 7.626], [4.828, 7.415, 12.279], [10.214, 10.368, 13.234], [5.104, 2.772, 8.727], [9.324, 9.579, 10.501], [5.697, 9.625, 5.548], [1.774, 3.389, 8.082], [0.751, 6.157, 11.138], [5.662, 4.224, 6.613], [3.309, 5.662, 14.098], [3.788, 7.325, 8.381], [7.976, 9.77, 9.656], [5.015, 5.019, 22.186], [8.515, 10.272, 22.204], [6.765, 2.355, 21.089], [8.515, 1.24, 20.811], [5.892, 3.58, 16.247], [8.242, 5.526, 15.984], [6.766, 8.977, 22.573], [5.016, 3.766, 20.601], [8.519, 9.021, 20.618], [4.781, 8.97, 17.421], [8.349, 3.266, 17.028], [6.763, 6.166, 22.618], [6.762, 0.92, 22.625], [6.766, 7.587, 18.999], [9.706, 10.46, 18.244], [1.003, 9.57, 18.5], [5.074, 6.913, 18.031], [8.293, 8.832, 18.531], [3.988, 5.016, 18.28], [5.015, 1.239, 20.804], [7.673, 9.327, 15.051], [4.783, 10.669, 18.718], [5.014, 10.273, 22.201], [1.514, 1.24, 20.804], [1.515, 5.02, 22.191], [2.081, 5.669, 18.598], [5.017, 9.018, 20.617], [8.231, 1.365, 17.934], [8.513, 5.019, 22.189], [8.465, 8.356, 16.656], [3.265, 0.923, 22.622], [6.801, 2.44, 19.035], [7.051, 7.595, 14.264], [10.599, 6.779, 14.292], [3.266, 7.609, 21.098], [10.261, 3.727, 22.564], [1.14, 9.62, 13.291], [3.172, 7.351, 19.012], [5.098, 3.33, 18.257], [5.165, 6.822, 14.178], [10.268, 8.979, 22.574], [8.946, 4.268, 18.699], [10.251, 7.978, 18.941], [6.835, 4.964, 18.167], [8.516, 6.494, 20.806], [10.264, 2.358, 21.093], [9.364, 10.162, 14.562], [10.266, 7.61, 21.099], [3.267, 6.168, 22.619], [6.979, 10.36, 18.677], [1.31, 8.95, 16.665], [9.827, 2.524, 18.962], [3.671, 2.198, 19.069], [3.266, 3.727, 22.556], [1.51, 3.767, 20.607], [10.266, 0.922, 22.626], [3.265, 2.356, 21.087], [8.514, 3.767, 20.604], [5.968, 10.101, 14.488], [10.265, 6.167, 22.619], [1.516, 6.492, 20.805], [3.564, 8.172, 14.724], [1.515, 9.018, 20.617], [3.249, 9.479, 16.114], [1.515, 10.274, 22.2], [6.766, 7.61, 21.097], [6.764, 3.725, 22.558], [5.713, 1.358, 15.254], [5.077, 1.396, 17.238], [10.495, 5.349, 18.427], [5.016, 6.492, 20.8], [3.265, 8.98, 22.571], [6.142, 5.041, 13.502], [8.482, 5.752, 13.707], [5.36, 6.522, 16.216], [1.93, 7.489, 13.142], [1.891, 6.228, 16.858], [2.842, 0.791, 12.72], [2.837, 10.311, 18.281], [0.253, 1.418, 12.98], [4.144, 3.222, 13.436], [10.381, 6.923, 16.389]]}, "notes_on_the_results": {"known_limit": "Where our DFT code holds a lanthanide's 4f shell in the core, it uses pslibrary's PAW files with an added f projector. That projector was set by agreement with VASP, so a repeat in VASP isn't wholly independent. "}, "run_times": ["melt and quench of 2 cells with the learned potential PET-MAD, 64 runs (154 atoms): 2,703 to 4,880 s each on 4 vCPUs (AMD EPYC).", "r²SCAN relaxation in VASP, 128 runs (154 atoms): 825 to 3,685 s each on 16 vCPUs (AMD EPYC, Intel Xeon).", "HSE06 single point in VASP, 4 runs (154 atoms): 1,452 to 1,565 s each on 16 vCPUs (AMD EPYC)."]}